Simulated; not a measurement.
{"formula": "Y2BiRuO8", "space_group": "Cmmm", "property": "altermagnetism and spin splitting", "method": {"name": "r²SCAN", "program": "dft", "known_error": "Its classing of a given order agreed with a second analysis for all 137 antiferromagnets in our tests, so it is as sure as the calculated order and structure."}, "notes": ["The values leave out spin–orbit coupling.", "The remaining notes are on the crystal's structure and ground state.", "The magnetic orders were compared without spin–orbit coupling, which is strong on Ru, and can change which is lowest.", "r²SCAN can choose the wrong magnetic order, or give one to a crystal that really has none."], "caution": "The crystal's structure or ground state is in some doubt; see the notes after the results.", "values": {"is_altermagnet": false, "largest_spin_moment_within_a_sphere_μB": 0.57}, "structure": {"cell": {"a": 6.935, "b": 7.102, "c": 6.648}, "sites": [["Y", "4k", 0, 0, 0.2534], ["Bi", "2b", 0.5, 0, 0], ["Ru", "2c", 0.5, 0, 0.5], ["O", "4g", 0.1983, 0, 0], ["O", "4h", 0.2318, 0, 0.5], ["O", "8n", 0, 0.3193, 0.2714]], "relaxed_in": "r²SCAN", "starting_structure": "a calculated one from the Alexandria database"}, "ground_state": {"method": "r²SCAN", "program": "dft", "energy_above_hull_meV_per_atom": 96, "magnetic_order": "antiferromagnetic"}, "notes_on_the_results": {"notes": ["In the calculated order, spins are opposed in all of the Ru–Ru pairs at 4.96 Å and in all at 6.65 Å. The real crystal's pattern can be another.", "It isn't an altermagnet, since a translation takes one spin's atoms to the other's, which makes the two spins' bands the same at every k-point. None of the orders that were searched is one.", "The remaining notes are on the crystal's structure and ground state.", "Without a U, the gap in r²SCAN of a compound with moments on an open d shell can be several times too narrow."]}}